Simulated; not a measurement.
{"formula": "CsMnAs", "space_group": "P4/nmm", "property": "surface energy and band edges", "of": {"face": "(0 0 1)", "termination": "Cs, with As at 1.71 Å beneath it as cut"}, "method": {"name": "r²SCAN+rVV10 on a slab", "program": "dft"}, "notes": ["The cut breaks only long contacts, 10.4 Cs–As (4.28 Å) per nm², for the two new faces together.", "The slab is bare and stoichiometric. A learned potential (PET-OMat) chose its cut and starting positions, from which r²SCAN+rVV10 relaxed it, with its middle held.", "The remaining notes are on the crystal's structure and ground state.", "Without a U, the gap in r²SCAN+rVV10 of a compound with moments on an open d shell can be several times too narrow.", "r²SCAN+rVV10 can choose the wrong magnetic order, or give one to a crystal that really has none."], "caution": "Some of these results are doubtful; see the notes after them.", "values": {"surface_energy_J_per_m2": null, "ionisation_energy_eV": null, "electron_affinity_eV": null}, "structure": {"origin_choice": 2, "cell": {"a": 4.389, "c": 8.779}, "sites": [["Cs", "2c", 0.25, 0.25, 0.3537], ["Mn", "2a", 0.75, 0.25, 0], ["As", "2c", 0.25, 0.25, 0.8413]], "relaxed_in": "r²SCAN+rVV10", "starting_structure": "a calculated one from the Materials Project", "slab": {"atoms": 24, "thickness_A": 35.1, "surface_cell": {"a": 4.39, "b": 4.39, "gamma": 90.0}}}, "ground_state": {"method": "r²SCAN+rVV10", "program": "dft", "energy_above_hull_meV_per_atom": 0, "magnetic_order": "antiferromagnetic"}, "notes_on_the_results": {"notes": ["Those differ slightly, which adds to the error of any difference between the runs, and can by itself fail a check.", "The slab, or the cell that it's set against, may not have kept the crystal's state of spins and orbitals, since the slab has under a quarter of that cell's gap. So its figures are unreliable, and none is given as a value.", "The remaining notes are on the crystal's structure and ground state.", "The crystal's relaxation moved far from the starting structure."], "on_the_method": {"known_error": "None applies, since it gives no value."}}, "run_times": {"this_property": ["The learned potential PET-OMat, first guess at the structure, which DFT may not use (12 atoms): 8 s on 4 vCPUs (Intel Xeon).", "The learned potential PET-OMat, screening and relaxations of candidate slabs (at most 96 atoms, 13 faces): 4.7 min on 16 vCPUs (AMD EPYC).", "r²SCAN+rVV10 relaxation in a fixed cell (12 atoms, 16 k-points, spin-polarised, cell with vacuum, 5 steps): 79 s on 4 vCPUs (Intel Xeon Platinum 8488C).", "r²SCAN+rVV10 relaxation in a fixed cell, 2 runs (81 k-points, spin-polarised, cell with vacuum): 24 s (12 atoms, 3 steps) and 32 s (24 atoms, 2 steps) on 16 vCPUs (AMD EPYC).", "r²SCAN+rVV10 single point, 2 runs (169 k-points, spin-polarised, cell with vacuum): 67 s (12 atoms) and 4.6 min (24 atoms) on 16 vCPUs (AMD EPYC).", "r²SCAN+rVV10 single point (12 atoms, 676 k-points, spin-polarised): 4 s on one H100 GPU.", "r²SCAN+rVV10 single point with band energies (24 atoms, 169 k-points, bands at 39 k-points, spin-polarised, cell with vacuum): 4.8 min on 16 vCPUs (AMD EPYC).", "r²SCAN+rVV10 single point with band energies (12 atoms, 36 k-points, bands at 1 k-point, spin-polarised): 12 s on 4 vCPUs (Intel Xeon).", "HSE06 single point with band energies (12 atoms, 36 k-points, bands at 3 k-points, spin-polarised): 23 s on 16 vCPUs (AMD EPYC).", "Together these used 4.5 vCPU-hours and 4 s of an H100."]}}